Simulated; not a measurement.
{"fragment": "CH3OH", "formula": "CH4O", "face": "Rh(100)", "about": "Part of a network of reactions for the thermal atomic layer deposition of Rh on itself. The slab was cut from the crystal at rev-vdW-DF2's lattice (a = 3.811 Å), and is 7.6 Å thick, with its lowest 60% of atoms held. In rev-vdW-DF2 its surface energy is 14% above that of the lowest face that was tried, (111). In rev-vdW-DF2's tests of this slab with Cl, CO and an adatom, a finer k-mesh than the energies' moved an energy of adsorption by up to 0.01 eV (0.6%), a wider cell (where the site was the same) by 0.007 eV (0.4%), and more held layers by 0.02 eV (1.1%), where the percentages are of those energies' mean size.", "method": "Plane-wave PAW DFT. rev-vdW-DF2 made the structures and vibrations, from starts that learned potentials proposed, and r²SCAN+rVV10, optB88-vdW and RPBE are single points on those structures. optB88-vdW is close kin to rev-vdW-DF2, so their agreement shows little, and RPBE has no dispersion, so it binds large fragments too weakly. A star marks what is adsorbed. Each fragment is alone in its cell on a clean face, where a film that grows is crowded and rough. Energies are electronic, with no zero-point energy unless they say so. The slab is Rh80, with its lowest 48 atoms held, in a cell of 1.16 nm² by 25 Å, with a dipole correction. Its k-mesh is 2×2 shifted for structures and 3×3 for energies, which are extrapolated from a Gaussian smearing of 0.2 eV. Each energy had a search for lower electronic states. rev-vdW-DF2's also tested for a magnet, and the other methods have spin only where it found one. Free molecules and solids were relaxed in rev-vdW-DF2 too, in cells and meshes of their own, and each method has one cutoff for them and the slab. Atoms count as bonded within 1.22 times the sum of their covalent radii plus 0.1 Å, and hollows of different stacking aren't told apart. Wavenumbers are with the slab held still, so by the reduced mass the stretch of a bond to one of its atoms is too low, by up to about half where that atom is much the lighter.", "search": "The learned potential PET-MAD relaxed 40 starts, which were made by docking it at random sites. It then tried 16 changes to the lowest. Another learned potential relaxed 96 more starts. DFT relaxed 5 of the proposed structures.", "known_errors": ["Against 9 binding energies of H, O and small molecules on Ru, Rh and Ir, derived from measurements, the mean absolute error was 0.33 eV (29% of the mean size) in rev-vdW-DF2, 0.49 (43%) in r²SCAN+rVV10, 0.33 (29%) in optB88-vdW and 0.29 (25%) in RPBE. In rev-vdW-DF2, all of them were too strong. RPBE's error is mostly that of NH₃ and two alkanes, which it binds too weakly or not at all. In rev-vdW-DF2, 7 differences between them of over 0.2 eV (0.61 on average) were 25% off, and 100% had the right sign. So rev-vdW-DF2 missed our pass mark (0.2 eV and 25%, with differences under 50% off and 85% right in sign). Trends between faces are barely tested. No measured case had a halogen, a precursor or a large ligand, or was on Mo or a compound.", "A random 75 early fragments were searched again, about three times as hard and from another seed. In rev-vdW-DF2 that found a state over 0.1 eV lower (3% of a mean formation energy) in 6 of them, by at most 0.8 eV. The larger ones among them had had about 50 to 65 starts on PET-MAD, where later ones have 112."], "adsorption_energy_eV": {"reaction": "CH3OH(g) → CH3OH*", "rev-vdW-DF2": -0.67, "r²SCAN+rVV10": -0.83, "optB88-vdW": -0.71, "RPBE": -0.08, "range": "0.75 eV, 131% of their mean size (0.16 eV without RPBE)", "signs": "agree"}, "formation_energy_eV": {"reaction": "CH4(g) + H2O(g) → CH3OH* + H2(g)", "rev-vdW-DF2": 0.5, "r²SCAN+rVV10": 0.45, "optB88-vdW": 0.44, "RPBE": 1.21, "range": "0.77 eV, 118% of their mean size (0.06 eV without RPBE)", "signs": "agree"}, "desorption": {"about": "Whole, by detailed balance with an ideal gas, assuming that every collision sticks with no barrier, on 15 sites a nm². It may react sooner. The adsorbate's atoms vibrate harmonically on a rigid slab, with imaginary modes and those under 50 cm⁻¹ raised to that, which understates the entropy of what is loosely bound.", "°C": [200, 300, 400], "rev-vdW-DF2_zero_point_change_on_adsorbing_eV": 0.04, "free_energy_of_adsorption_at_10_Pa_eV": {"rev-vdW-DF2": [0.48, 0.71, 0.93], "r²SCAN+rVV10": [0.33, 0.55, 0.77], "optB88-vdW": [0.44, 0.67, 0.89]}, "log10_rate_constant_per_s": {"rev-vdW-DF2": [9.3, 10.3, 11.0], "r²SCAN+rVV10": [7.6, 9.0, 9.9], "optB88-vdW": [8.9, 10.0, 10.7], "range": [1.7, 1.3, 1.1]}, "unbound_at_this_structure_or_too_weakly_bound_for_a_rate_in": ["RPBE"]}, "in_rev-vdW-DF2": {"bonded": "O to 1 Rh", "bonds_to_the_slab_Å": {"O5–Rh(s)": [2.24]}, "own_bonds_Å": {"C1–H2": 1.1, "C1–H3": 1.1, "C1–H4": 1.1, "C1–O5": 1.45, "O5–H6": 0.98}, "bader_charge_e": 0.06, "bader_charges_e": {"C1": 0.44, "H2": 0.04, "H3": 0.03, "H4": 0.03, "O5": -1.04, "H6": 0.56}, "work_function_eV": {"clean": 5.37, "with_it": 4.71}, "d_band_centre_of_the_bonded_atoms_when_clean_eV": -1.69, "largest_move_of_a_slab_atom_Å": 0.08, "wavenumbers_cm-1": "34 52 78 152 168 250 484 953 1040 1125 1296 1408 1430 1437 2918 2998 3052 3522", "structure_Å": "C1 0.00 0.00 3.12; H2 -0.26 1.06 3.03; H3 0.24 -0.24 4.16; H4 -0.84 -0.62 2.76; O5 1.17 -0.20 2.30; H6 1.45 -1.14 2.34; Rh(s) 1.01 0.09 0.08"}, "run_times": ["a search for a fragment's poses with the learned potential PET-MAD (86 atoms): 307 s on 16 vCPUs (Intel Xeon).", "relaxations with a learned potential, and not DFT (86 atoms): 9 s on one shared H100.", "rev-vdW-DF2 relaxation of a slab, 6 runs (80 to 86 atoms): 67 to 466 s each on 16 vCPUs (AMD EPYC, Intel Xeon).", "rev-vdW-DF2 single point on a slab, with a search for lower electronic states, 3 runs (80 to 86 atoms): 36 to 1,208 s each on 16 vCPUs (AMD EPYC, Intel Xeon).", "r²SCAN+rVV10 single point on a slab, with a search for lower electronic states, 2 runs (80 to 86 atoms): 157 to 295 s each on 16 vCPUs (AMD EPYC).", "optB88-vdW single point on a slab, with a search for lower electronic states, 2 runs (80 to 86 atoms): 129 to 148 s each on 16 vCPUs (Intel Xeon).", "RPBE single point on a slab, with a search for lower electronic states, 2 runs (80 to 86 atoms): 63 to 153 s each on 16 vCPUs (Intel Xeon).", "rev-vdW-DF2 force constants of an adsorbate by finite differences in the DFT code (86 atoms): 898 s on 16 vCPUs (AMD EPYC)."]}